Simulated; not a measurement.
{"property": "migration barrier of a dopant or an impurity", "host": "TiO2", "host_structure": "anatase", "guest": "Ag", "defect": "interstitial Ag", "charge": 1, "unpaired_electrons": 0, "choice_of_charge": "A rough first look in r²SCAN tried the charges +2, +1 and 0, and set aside 0, for which it had no lowest form that held its carriers. This one was taken as the lowest of the rest over part of the gap. It needn't be the stable one at a given Fermi level.", "definition": "The highest point of the lowest path that was found on which the guest can travel without end in at least one direction, counted from the defect's lowest form (a form is a relaxed local minimum), at a fixed charge and spin. As for diffusion in equilibrium, the path needn't pass through that form, though a guest that starts there has to get out of it first. The guest may take a host atom's site while that atom stays beside it (within 3.3 Å for the lowest form, unless the path has a lower one, and about 4.7 Å on the way, or 0.3 Å more in the larger cell). It leaves out the energy to form the defect, and any trapping at others.", "method": "Plane-wave PAW DFT in our DFT code, on the host's r²SCAN lattice, with the supercell fixed and all atoms free. Forms were relaxed from many starts and joined by climbing-image elastic bands, in r²SCAN at 420 eV, in 96 sites with one mean-value k-point. The search then went on from its low forms and hops in 216 sites with one mean-value k-point. In all it took 41 relaxations and 12 bands in r²SCAN. r²SCAN's barrier is from single points on the deciding structures, at 520 eV with 2×2×2 k-points. HSE06's adds to each of those the change from r²SCAN to HSE06 in the 96-site cell, where both relaxed the forms and the bands. HSE06 had no search of its own. The barrier has no spin polarisation. Single points at 420 eV, with the searches' k-points, then tested the lowest form and the highest saddle against r²SCAN's triplet and, if that lay under 2.5 eV above, against a start with opposite spins. Warnings about magnetism can come from those. A charged cell has a uniform background, and no correction, which would nearly cancel in a barrier. There is no zero-point, thermal, spin–orbit or added dispersion term.", "known_errors": "Against measured barriers of interstitials, r²SCAN missed 13 in covalent semiconductors, mostly silicon, by 0.11 eV on average (at worst 0.75 too low); 5 of H, Li and He in TiO₂, SnO₂ and In₂O₃ by 0.42 eV on average (at worst 1.15 too low); and 10 loosely measured ones, most in nitrides, by 0.43 eV on average (at worst 1.15 too low). HSE06 did about as well. None was of a halogen or in HfO₂, ZrO₂ or Al₂O₃, and a measured barrier can include trapping or be along a harder direction. The search can miss a lower form or path. A second one, with other random starts and twice the effort, moved 3 of 97 barriers by over 0.1 eV. VASP, on the same structures, came within 0.02 eV of 18 r²SCAN barriers of closed-shell defects in hosts with a gap, on average, and 0.11 at worst.", "migration_barrier_eV": {"r2SCAN": 0.83, "HSE06": 0.82}, "r2SCAN_barrier_is_for_travel": "in all three dimensions", "directions": {"about": "These are r²SCAN's as relaxed, and those by extent count from form A. Directions and planes are in the conventional cell, and stand for their equivalents, which together may span more dimensions than one path does. All but the lowest had a lighter search, and so are upper bounds.", "r2SCAN_barriers_by_extent_of_travel_eV": {"in all three dimensions": 0.84}}, "path": {"about": "Structures and energies here are r²SCAN's as relaxed, before the final single points, and energies count from form A. A letter stands for all of a form's copies by symmetry, and a hop may be taken either way. Up to five of the lowest forms are listed, with those on the path. Other atoms than those named may lie well off their sites.", "forms": {"A": {"r2SCAN_energy_eV": 0.0, "is": "Ag between the sites. Nearest to the guest are 4 O at 2.19 Å."}}, "hops": [{"hop": 1, "between": ["A", "A"], "largest_moves": "Ag by 3.1 Å", "r2SCAN_energies_along_it_eV": [0.0, 0.06, 0.47, 0.84, 0.57, 0.19, 0.04, 0.0], "is_the_highest": true}], "a_sequence_of_hops_that_repeats": [1], "at_the_highest_saddle": "Nearest to the guest are 2 O at 2.11 Å and 4 O at 2.37 Å."}, "r2SCAN_as_relaxed_by_sites_in_the_supercell_eV": {"96": 0.86, "216": 0.84, "96, for the larger cell's form and saddle": 0.86}, "structures": {"about": "The cells are the host's r²SCAN ones. The atoms are those within 4.5 Å of the guest, in Å from it, as r²SCAN relaxed them. The saddle needn't lie beside the lowest form.", "space_group": "I4_1/amd (141)", "conventional_cell_ang": [[3.778, 0.0, 0.0], [0.0, 3.778, 0.0], [0.0, 0.0, 9.583]], "supercell_ang": [[0.0, 11.334, -9.583], [-11.334, 0.0, -9.583], [-11.334, 0.0, 9.583]], "lowest_form": ["Ag 0.00 0.00 0.00", "O 0.00 -2.15 -0.40", "O 0.00 2.15 -0.40", "O -2.15 0.00 0.43", "O 2.15 0.00 0.43", "O 0.00 0.00 -2.78", "O 0.00 0.00 2.82", "Ti -1.99 -1.99 0.02", "Ti 1.99 -1.99 0.02", "Ti -1.99 1.99 0.02", "Ti 1.99 1.99 0.02", "Ti 0.00 -1.94 -2.38", "Ti 0.00 1.94 -2.38", "Ti -1.93 0.00 2.41", "Ti 1.93 0.00 2.41", "O 1.90 -1.85 -1.95", "O -1.90 -1.85 -1.95", "O -1.90 1.85 -1.95", "O 1.90 1.85 -1.95", "O 1.85 -1.90 1.99", "O -1.85 -1.90 1.99", "O -1.85 1.90 1.99", "O 1.85 1.90 1.99", "O 3.82 -1.98 -0.41", "O -3.82 -1.98 -0.41", "O -3.82 1.98 -0.41", "O 3.82 1.98 -0.41", "O 1.98 -3.82 0.44", "O -1.98 -3.82 0.44", "O -1.98 3.82 0.44", "O 1.98 3.82 0.44"], "highest_saddle": ["Ag 0.00 0.00 0.00", "O -1.17 0.00 -1.76", "O 1.17 0.00 1.76", "O -0.92 -2.02 0.84", "O 0.92 2.02 -0.84", "O -0.92 2.02 0.84", "O 0.92 -2.02 -0.84", "Ti -1.01 2.07 -1.32", "Ti 1.01 -2.07 1.32", "Ti 1.01 2.07 1.32", "Ti -1.01 -2.07 -1.32", "O -2.74 0.00 1.60", "O 2.74 0.00 -1.60", "O 2.81 -1.95 0.78", "O -2.81 1.95 -0.78", "O -2.81 -1.95 -0.78", "O 2.81 1.95 0.78", "Ti -2.78 -1.91 1.22", "Ti 2.78 -1.91 -1.22", "Ti -2.78 1.91 1.22", "Ti 2.78 1.91 -1.22", "Ti 0.97 0.00 3.62", "Ti -0.97 0.00 -3.62", "O 0.94 -1.95 3.23", "O -0.94 1.95 -3.23", "O -0.94 -1.95 -3.23", "O 0.94 1.95 3.23", "O -0.93 0.00 4.00", "O 0.93 0.00 -4.00", "O 1.00 -3.86 1.64", "O -1.00 3.86 -1.64", "O -1.00 -3.86 -1.64", "O 1.00 3.86 1.64"]}, "warnings_in_any_run_including_those_set_aside": {"cutoff_below_recommended": "The cutoff of 420 eV is below the recommended 500 eV.", "changed_orbitals": "An atom's p, d or f electrons moved to other orbitals or atoms between two SCF runs.", "neb_end_point": "The last end point is at least 0.068 eV higher than another geometry on the same side of the energy maximum, so the barrier from this end point is underestimated.", "lost_moment": "An atom or the cell lost its initial magnetic moment."}, "run_times": ["a first look at one charge, with several r²SCAN relaxations side by side, in our DFT code (97 atoms): 373 s on 16 vCPUs (AMD EPYC).", "a stretch of the search, which is many r²SCAN relaxations and elastic bands, in our DFT code, 2 runs (97 to 217 atoms): 1,569 to 1,784 s each on 16 vCPUs (AMD EPYC).", "r²SCAN single point, in our DFT code, 2 runs (97 atoms): 24 to 25 s each on 16 vCPUs (AMD EPYC).", "r²SCAN single point, at the higher cutoff and on the finer mesh, in our DFT code, 2 runs (217 atoms): 234 s each on 16 vCPUs (AMD EPYC).", "relaxations in r²SCAN and then in HSE06, in our DFT code (97 atoms): 99 s on 16 vCPUs (AMD EPYC).", "elastic bands in r²SCAN and then in HSE06, with their ends' relaxations, in our DFT code (97 atoms): 503 s on 16 vCPUs (AMD EPYC).", "HSE06 single point, in our DFT code (97 atoms): 70 s on 16 vCPUs (AMD EPYC).", "r²SCAN single points that test a closed shell against spin-polarised states, in our DFT code (217 atoms): 504 s on 16 vCPUs (AMD EPYC).", "r²SCAN and HSE06 single points that test a closed shell against spin-polarised states, in our DFT code, 2 runs (97 atoms): 430 to 470 s each on 16 vCPUs (AMD EPYC)."]}